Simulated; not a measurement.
{"formula": "Cs2RbAg2F7", "space_group": "I4/mmm", "property": "magnetic ground state among collinear orders", "method": {"name": "r²SCAN", "program": "dft", "known_error": "On oxides and halides that come out as metals without a U in our tests, it told rightly whether a magnet has a net moment or is an antiferromagnet in 25 of 44, and gave moments to 32 of 38 that have no magnetic order. Its competing phases and elements may have used any of our builds. Put on one zero, their energies agreed within 0.13 meV per atom in nine of ten, but about one magnetic run in fifty ended in another state."}, "notes": ["The moments are spins alone, and a site's is that within a sphere whose radius is about 0.4 of its atom's shortest bond.", "A label such as F2 counts that element's sites, in the structure's order.", "Without a U, r²SCAN can turn an insulating oxide or halide with moments into a metal.", "r²SCAN can give a metal moments that are too large, or that the real one lacks, and can choose the wrong order."], "caution": "Some of these results are doubtful; see the notes after them.", "values": {"magnetic_order": "antiferromagnetic", "kind_of_order_is_decided_in_this_method": false, "net_moment_μB_per_formula_unit": 0.0, "site_moments_μB": {"Ag": [0.17, -0.17], "F2": [0.04, -0.04], "F3": [0.04, -0.04]}, "list_of_orders": [{"order": "spins opposed in none of the Ag–Ag pairs at 4.27 Å, half at 4.42 Å and half at 7.93 Å", "energy_meV_per_magnetic_atom": -2.4}, {"order": "no moments", "energy_meV_per_magnetic_atom": 0}]}, "structure": {"cell": {"a": 4.417, "c": 23.106}, "sites": [["Cs", "4e", 0, 0, 0.1828], ["Rb", "2a", 0, 0, 0], ["Ag", "4e", 0, 0, 0.4076], ["F", "2b", 0, 0, 0.5], ["F", "4e", 0, 0, 0.3128], ["F", "8g", 0, 0.5, 0.0893]], "relaxed_in": "r²SCAN", "starting_structure": "a calculated one from the Alexandria database"}, "ground_state": {"method": "r²SCAN", "program": "dft", "energy_above_hull_meV_per_atom": 8}, "notes_on_the_results": {"notes": ["By their coarse meshes of k-points, the list's energies can be several meV off.", "The magnetic order is undecided, since the lowest states are too close to rank with confidence. The values are for one of them. Spins are opposed in all of the Ag–Ag pairs at 4.27 Å and in none at 4.42 Å. The spins form alternating (001) layers, 4.3 to 7.3 Å apart. The pairs that F bridges at over 140° are Ag–F–Ag at 4.27 Å (180°), all opposed; and Ag–F–Ag at 4.42 Å (176°), all parallel.", "This is the lowest state found from nine collinear starts. The list's distances and energies, per Ag, are from rougher runs with fewer k-points, on the structure relaxed from parallel spins. The order that ends lowest has all at 4.27 Å, none at 4.42 Å and all at 7.93 Å opposed. With the full k-points, and relaxed only where that promised a gain, this state lies 0.8 meV per Ag below the state without moments. Relaxing this order promised next to no gain, so its structure is the one to which the parallel start relaxed."]}}